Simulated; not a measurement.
{"material": "A free film of polar orthorhombic (Pca2₁) ZrO2 with (111) faces, 5 layers of cations thick, at its crystal's own lattice, with 4 × (HF taken up) on each face of the cell", "series": ["A free film of polar orthorhombic (Pca2₁) ZrO2 with (111) faces, 5 layers of cations thick, at its crystal's own lattice, with both faces ended alike. What changes is the ending.", "A free film of a compound in the phase polar orthorhombic (Pca2₁) with (111) faces, 5 layers of cations thick, at its crystal's own lattice, with 4 × (HF taken up) on each face of the cell. What changes is the compound.", "A free film of ZrO2 with faces that come from the fluorite cube's {111}, 5 layers of cations thick, at its crystal's own lattice, with 4 × (HF taken up) on each face of the cell. What changes is the phase and its face.", "A free film of polar orthorhombic (Pca2₁) ZrO2 with (111) faces, 5 layers of cations thick, at its crystal's own lattice, with n × (HF taken up) on each face of the cell. What changes is the number n."], "method": "Plane-wave PAW DFT in VASP 6.6.1, with static nuclei and a 600 eV cutoff, on a neutral periodic film of Zr20O40F8H8 with 14 Å of vacuum and a dipole correction. It was cut from the crystal's r²SCAN+rVV10 structure (indexed on a cell of 5.273, 5.062 and 5.085 Å at 90.0°, 90.0° and 90.0°), with a face of 7.175 × 7.310 Å at 60.8°. Energies are on a 1×2 k-mesh that is shifted off Γ. Levels are on a 2×2 one with Γ, which can miss a band's edge, and so are HSE06's energies, as differences from r²SCAN+rVV10's. One-shot HSE06 is HSE06's energy and levels on r²SCAN+rVV10's orbitals, without self-consistency. There is no vibrational energy, substrate or electrode. The learned potential PET-MAD, with an electrostatic term of ours, relaxed 1558 arrangements of a face on 1 cut of the crystal, with the inside held, and then 48 whole films. It also relaxed 1 start made from the forms that like films take at another thickness or strain, in a smaller cell or in a like compound. With steps from PET-MAD, r²SCAN+rVV10 relaxed 6 structures, and this is the lowest that keeps the phase. The others ended +0.00, +0.01, +0.11, +0.11 and +0.17 eV from it. No larger cell was searched, and no other phase unless this film or a like one fell into it. Every atom was free, with no symmetry. The other functionals' values are single points on that structure and on its crystal's. By our own marks, a film keeps its phase if at most a twentieth of its middle layers' bonds break, as few are new, and as vectors they lie within 0.35 Å of the crystal's on average. A bond that moves by over 1.2 Å counts as broken.", "known_errors": ["We have no measured energy for this sort of ending.", "The crystals' ionisation energies in HSE06, one-shot or self-consistent, against 9 from photoemission on oxides and GaN: 7% off on average (our mark is 10%), and 3 are too large in size; the changes between them are 71% off (mark 50%), and 24 of 27 go the right way. This missed our marks.", "A search with twice the effort, from another seed, found a lower form, by over 0.02 J/m², in 3 of 34 films with an ending or moved ions that keep their phase. The largest gain was 0.09 J/m², or 8% of their mean surface energy.", "The records give the forms so found, but a film with no such start may have missed as much.", "With hydrogen on the faces, the levels depend on which of several nearly tied arrangements is lowest. In 33 of our first 94 watered films with several forms, those within 0.1 eV of each other differed by over 0.5 eV in the vacuum's step, and by up to 1.9 eV, or 30% of an ionisation energy.", "In PBEsol, Quantum ESPRESSO's energies for each area differ from VASP's by 1.1% on average, in 82 of our bare films.", "On average over the 319 of our bare ZrO2 films that had both, one-shot HSE06 differs from self-consistent HSE06 by 0.2% in the energy for each area, +0.05 eV (+0.6%) in the ionisation energy and +0.12 eV (+2.4%) in the gap."], "doubts": ["Some of these results are doubtful; see the notes after them."], "thickness_at_the_crystal's_density_nm": 1.48, "r²SCAN+rVV10_phase": "Of the 53 bonds that its middle has as cut, it has broken 0, and it has made 0 new. As vectors they lie 0.11 Å from the crystal's. The coordination there is 6.6. So it keeps its phase.", "energies": {"about": "The film's energy over that of its crystal and the gases, for the area of its two faces, so it's their mean. The cell takes up 8 HF, as free molecules at 0 K.", "excess_energy_J_per_m2": {"r²SCAN+rVV10": -0.826, "r²SCAN": -0.916, "PBEsol": -0.825, "LDA": -1.063, "one-shot HSE06": -0.781}, "the_compound's_usual_phase": "monoclinic (P2₁/c)", "the_film's_energy_over_that_phase's_crystal_and_the_gases_meV_per_cation": {"r²SCAN+rVV10": -201.1, "r²SCAN": -211.6, "PBEsol": -183.3, "LDA": -263.5, "one-shot HSE06": -160.8}, "its_own_crystal's_part_of_that_meV_per_cation": {"r²SCAN+rVV10": 34.8, "r²SCAN": 50.0, "PBEsol": 52.3, "LDA": 40.1, "one-shot HSE06": 62.4}, "coverage": "8.74 × (HF taken up) per nm²", "energy_of_the_change_from_the_bare_film_eV": {"for": "each (HF taken up)", "r²SCAN+rVV10": -1.724, "r²SCAN": -1.617, "PBEsol": -1.511, "LDA": -1.854, "one-shot HSE06": -1.447, "methods_agree_on_the_sign": "yes"}}, "r²SCAN+rVV10_stress": {"about": "The film's stress beyond its crystal's, as the mean of its two faces. It's positive where a face would shrink, and x is along the cell's first axis.", "excess_stress_N_per_m": {"xx": -1.34, "yy": 0.26, "xy": -0.24}}, "r²SCAN+rVV10_polarisation": {"the_crystal's_bound_charge_by_formal_charges": "0.91 e on each face of the cell (32 μC/cm²), positive on the bottom", "cations'_mean_shift_against_the_anions_along_x_y_and_the_normal_A": {"in_the_crystal": [0.205, -0.115, -0.169], "in_the_film's_middle": [0.195, -0.097, -0.063]}, "about_that_shift": "The film's is the crystal's, plus the mean change in each middle cation's offset from the centre of the 8 anions that are its nearest in the unstrained crystal. ", "that_shift_in_the_middle_along_the_crystal's_as_percent_of_it": 74}, "levels_eV": {"the_top's_vacuum_over_the_bottom's": {"r²SCAN+rVV10": 2.27, "r²SCAN": 2.27, "PBEsol": 2.09, "LDA": 2.13}, "about_the_edges": "Against the vacuum beside each face. The film's own edges are its last filled and first empty levels, wherever in the film they lie. The crystal's edges are those of the bulk, placed by the mean potential at the middle layers' cations, so they leave out surface states and confinement.", "the_film's_own_edges": {"r²SCAN+rVV10": {"top": {"ionisation_energy": 8.36, "electron_affinity": 4.8}, "bottom": {"ionisation_energy": 6.09, "electron_affinity": 2.53}, "gap": 3.56}, "one-shot HSE06": {"top": {"ionisation_energy": 9.17, "electron_affinity": 4.31}, "bottom": {"ionisation_energy": 6.9, "electron_affinity": 2.05}, "gap": 4.85}}, "the_crystal's_edges": {"r²SCAN+rVV10": {"top": {"ionisation_energy": 8.85, "electron_affinity": 4.46}, "bottom": {"ionisation_energy": 6.58, "electron_affinity": 2.2}, "gap": 4.39}, "one-shot HSE06": {"top": {"ionisation_energy": 9.59, "electron_affinity": 3.99}, "bottom": {"ionisation_energy": 7.33, "electron_affinity": 1.72}, "gap": 5.6}}, "change_in_the_crystal's_ionisation_energy_from_the_bare_film_as_the_faces'_mean": {"r²SCAN+rVV10": 0.27, "one-shot HSE06": 0.27, "methods_agree_on_the_sign": "yes"}}, "r²SCAN+rVV10_structure": {"about": "Coordinations are Hoppe's effective ones, with their weighted bond lengths. An anion's charge is Bader's, with its hydrogens'. A face's anions are those down to 1.2 Å under its outer layer of cations.", "space_group_within_0.05_A": "P1", "its_cut_leaves_two_like_faces": false, "the_crystal": {"coordination": 6.8, "bond_A": 2.148, "bader_charge_e": 2.68, "anions": ["4 O on 3 cations at 2.12 Å, -1.33 e", "4 O on 4 cations at 2.19 Å, -1.35 e"]}, "layers_of_cations_from_the_top": {"coordination": [6.5, 6.5, 6.6, 6.6, 6.5], "bond_A": [2.117, 2.139, 2.14, 2.142, 2.13], "bader_charge_e": [2.73, 2.68, 2.68, 2.69, 2.71]}, "spacings_between_them_A": [2.971, 2.986, 2.973, 3.062], "their_changes_from_the_crystal's_percent": [0.2, 0.7, 0.2, 3.2], "each_face's_anions_and_any_foreign_ones_inside": {"top": ["2 F on 1 cation at 1.97 Å, -0.73 e", "2 F on 2 cations at 2.13 Å, -0.77 e", "4 O on 3 cations at 2.11 Å, -1.31 e", "2 O on 4 cations at 2.19 Å, -1.34 e", "1 OH2 on 0 cations, +0.06 e", "1 OH2 on 1 cation at 2.15 Å, +0.04 e"], "bottom": ["2 F on 1 cation at 1.98 Å, -0.74 e", "1 F on 2 cations at 2.28 Å, -0.79 e", "1 F on 3 cations at 2.29 Å, -0.82 e", "3 O on 3 cations at 2.12 Å, -1.30 e", "2 O on 4 cations at 2.21 Å, -1.34 e", "1 OH on 2 cations at 2.18 Å, -0.67 e", "1 OH on 3 cations at 2.29 Å, -0.68 e", "1 OH2 on 1 cation at 2.33 Å, +0.05 e"]}, "cell_A": [[7.175, 0.0, 0.0], [3.572, 6.378, 0.0], [0.0, 0.0, 31.8]], "fractional_positions": {"O": "0.1496 0.6366 0.7802; 0.4750 0.4708 0.7359; 0.3228 0.8541 0.6882; 0.7946 0.3137 0.6812; 0.1397 0.6424 0.6721; 0.6740 0.6822 0.6501; 0.1340 0.1812 0.6404; 0.4997 0.2656 0.6382; 0.9260 0.9517 0.6147; 0.4068 0.6346 0.6030; 0.9860 0.5386 0.5985; 0.4687 0.9869 0.5960; 0.8058 0.3319 0.5758; 0.3310 0.3514 0.5561; 0.7862 0.8683 0.5475; 0.1779 0.9490 0.5448; 0.5901 0.6376 0.5188; 0.0585 0.3267 0.5089; 0.6450 0.2262 0.5050; 0.1316 0.6758 0.5049; 0.4633 0.0186 0.4834; 0.9894 0.0371 0.4629; 0.4447 0.5499 0.4528; 0.8371 0.6374 0.4509; 0.2454 0.3206 0.4252; 0.7201 0.0104 0.4150; 0.3070 0.9090 0.4133; 0.7914 0.3603 0.4110; 0.1214 0.7083 0.3909; 0.6434 0.7214 0.3689; 0.1068 0.2255 0.3599; 0.4914 0.3178 0.3575; 0.9701 0.6014 0.3218; 0.3645 0.7007 0.3197; 0.4583 0.0375 0.3166; 0.7668 0.3869 0.3076; 0.3017 0.3940 0.2761; 0.7749 0.9186 0.2649; 0.0977 0.0387 0.2636; 0.6266 0.3411 0.2290", "H": "0.0868 0.7845 0.7725; 0.0498 0.5956 0.7686; 0.3413 0.5346 0.7562; 0.6063 0.3768 0.7501; 0.1930 0.9830 0.2396; 0.7619 0.9130 0.2348; 0.7267 0.3952 0.2272; 0.4887 0.4548 0.2198", "F": "0.9898 0.0084 0.7415; 0.8815 0.5636 0.7311; 0.2703 0.2450 0.7070; 0.7265 0.9616 0.6957; 0.9025 0.9957 0.3319; 0.9106 0.4977 0.2488; 0.5004 0.7727 0.2432; 0.1772 0.6968 0.2232", "Zr": "0.0014 0.9924 0.6792; 0.9827 0.4750 0.6735; 0.4795 0.5325 0.6700; 0.4603 0.0123 0.6626; 0.6661 0.6687 0.5809; 0.6488 0.1666 0.5808; 0.1430 0.2145 0.5755; 0.1281 0.7073 0.5744; 0.3208 0.3582 0.4876; 0.3109 0.8463 0.4857; 0.7997 0.8985 0.4835; 0.7879 0.3898 0.4792; 0.9846 0.0402 0.3969; 0.9685 0.5351 0.3919; 0.4598 0.5815 0.3881; 0.4506 0.0686 0.3851; 0.6458 0.7137 0.2990; 0.1074 0.2782 0.2972; 0.6043 0.2307 0.2966; 0.1237 0.7284 0.2842"}}, "notes_on_the_results": {"doubts": ["By formal charges, the crystal's polarisation and any moved ions leave over 11 μC/cm² on each face. So its energy and stress include those of the field and the changed polarisation throughout it, and aren't its faces' own.", "Some of its molecules are on no cation, and can turn at little cost, so its levels and the vacuum's step are those of just one of many nearly tied arrangements."]}, "run_times": ["a crystal's r²SCAN+rVV10 relaxation in VASP, with steps from PET-MAD, 2 runs (12 atoms): 274 to 1,361 s each on 16 vCPUs (AMD EPYC).", "a search of the faces with the learned potential PET-MAD, 5 runs (60 to 76 atoms): 288 to 1,423 s each on 16 vCPUs (AMD EPYC, Intel Xeon).", "a film's r²SCAN+rVV10 relaxation in VASP, with steps from PET-MAD, 9 runs (60 to 76 atoms): 636 to 2,165 s each on 16 vCPUs (AMD EPYC, Intel Xeon).", "relaxations with the learned potential PET-MAD, 3 runs (60 to 76 atoms): 60 to 103 s each on 8 vCPUs (AMD EPYC, Intel Xeon).", "a film's single points in VASP, in r²SCAN+rVV10, r²SCAN, PBEsol and the LDA, with Bader's charges by critic2, 2 runs (60 to 76 atoms): 2,123 to 2,174 s each on 16 vCPUs (AMD EPYC, Intel Xeon).", "a film's one-shot HSE06 single point in VASP, after one in r²SCAN+rVV10 (76 atoms): 1,321 s on 32 vCPUs (Intel Xeon).", "a crystal's single points in VASP, in r²SCAN+rVV10, r²SCAN, PBEsol and the LDA, with Bader's charges by critic2 (12 atoms): 209 s on 8 vCPUs (Intel Xeon).", "a crystal's one-shot HSE06 single point in VASP, after one in r²SCAN+rVV10, 3 runs (12 atoms): 171 to 297 s each on 8 vCPUs (AMD EPYC).", "a crystal's single points in VASP, in r²SCAN+rVV10, r²SCAN, PBEsol and the LDA, with Bader's charges by critic2, 2 runs (12 atoms): 179 to 240 s each on 16 vCPUs (AMD EPYC).", "a film's one-shot HSE06 single point in VASP, after one in r²SCAN+rVV10 (60 atoms): 1,203 s on 16 vCPUs (AMD EPYC).", "a molecule's r²SCAN+rVV10 relaxation in VASP, and its single points in the other functionals (2 atoms): 496 s on 16 vCPUs (AMD EPYC)."]}